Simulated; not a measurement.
{"formula": "Tl3NbS4", "space_group": "I-43m", "property": "Pockels effect", "method": {"name": "r²SCAN perturbation theory for χ⁽²⁾, the Raman tensors and the Born charges, and r²SCAN+rVV10 finite displacements for the vibrations at Γ, in a clamped cell at 0 K and at low optical frequency", "program": "The DFT code, with our own scripts for combining those by Veithen, Gonze and Ghosez's formula", "known_error": "In our tests on ten bulk crystals with gaps over 1.5 eV in r²SCAN, a main entry was typically 16% from the measured one and 0.6 to 1.3 times it, but three or four times off against films of AlN and GaN, and other entries were rougher."}, "notes": ["r is in Voigt's notation, with x, y and z along a, b and c. Symmetry gives the entries that aren't listed, and all change sign in the inverted crystal.", "Each largest value is over all polarisations of the light and directions of the field. The field's sense, which isn't given, is the one that makes r positive, and its parts' signs follow that.", "A field E changes the refractive index n by −n³rE/2.", "A direction in square brackets is a lattice vector's.", "The tests that give the known error had no compound of Tl.", "The values leave out spin–orbit coupling.", "The remaining notes are on the crystal's structure and ground state.", "The gap in r²SCAN+rVV10 is typically 20 to 30% too narrow, by our tests.", "With spin–orbit coupling a gap in r²SCAN+rVV10 is usually too narrow, so it needn't be nearer the real one than the gap without."], "structure": {"cell": {"a": 7.638}, "sites": [["Tl", "6b", 0, 0.5, 0.5], ["Nb", "2a", 0, 0, 0], ["S", "8c", 0.1726, 0.1726, 0.1726]], "relaxed_in": "r²SCAN+rVV10", "starting_structure": "a calculated one from the Materials Project"}, "values": {"largest_r_pm_per_V": 0.96, "largest_n3r_pm_per_V": 16.7, "largest_n3r_over_the_permittivity_along_the_field_pm_per_V": 0.94, "of_the_largest_r": {"light_polarised": "along [111]", "field": "along [111]", "electrons_part_pm_per_V": 1.23, "ions_part_pm_per_V": -0.27, "clamped_permittivity_along_the_field": 17.7, "vibrations_that_give_most": [{"frequency_cm-1": 29, "part_pm_per_V": -0.48, "kinetic_energy": "90% on Tl"}, {"frequency_cm-1": 420, "part_pm_per_V": 0.42, "kinetic_energy": "63% on S and 37% on Nb"}, {"frequency_cm-1": 77, "part_pm_per_V": -0.35, "kinetic_energy": "36% on Tl, 35% on S and 30% on Nb"}]}, "r_pm_per_V": {"r41": -0.83}, "electrons_parts_pm_per_V": {"r41": -1.07}, "ions_parts_pm_per_V": {"r41": 0.23}, "refractive_index": 2.59}, "ground_state": {"method": "r²SCAN+rVV10", "program": "dft", "energy_above_hull_meV_per_atom": 0, "magnetic_order": "none"}, "notes_on_the_results": {"notes": ["The electrons' response keeps r²SCAN's own gap, which is about 2.6 eV on its k-mesh, though a mesh can miss the band edges. The cell is clamped, as above its acoustic resonances, so the part that a piezoelectric strain adds is left out.", "The product n³r is largest for about the same light and field as r.", "The ratio of n³r to the clamped permittivity along the field is largest for about the same light and field as r."]}, "run_times": {"this_property": ["r²SCAN DFPT Raman tensors and χ⁽²⁾ with their ground state (8 atoms, 4×4×4 k-mesh, 6×6×6 k-mesh for the density and further k-points of its own for the field's response): 26 s on 16 vCPUs (AMD EPYC).", "r²SCAN+rVV10 finite-difference Γ-point phonons with their ground state (8 atoms, 4×4×4 k-mesh): 14 s on 16 vCPUs (AMD EPYC).", "r²SCAN DFPT permittivity and Born charges with their ground state (8 atoms, 4×4×4 k-mesh, further k-points of its own for the field's response): 48 s on 4 vCPUs (Intel Xeon Platinum 8375C).", "Together these used 14 vCPU-minutes."]}}